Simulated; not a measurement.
{"formula": "BaMgF4", "space_group": "Cmc2_1", "property": "point defect", "of": {"defect": "Mg vacancy"}, "method": {"name": "r²SCAN supercell at one k-point, searched from several starting structures in PBEsol, corrected for its size, and set against HSE06's band edges", "program": "VASP 6.6.1, with our DFT code for the band edges and the permittivity, and pydefect 0.10.1 for the correction", "known_error": "This sort of defect wasn't checked systematically, but donors' levels deeper than 0.1 eV were 0.4 eV from measured ones on average, and anion vacancies' 0.6 eV; formation energies were 0.5 eV off for Schottky and Frenkel pairs, nearly all in halides, and a like calculation of neutral oxygen vacancies was 0.8 eV off."}, "notes": ["Charges from +2 to −2 were calculated, in a supercell of 48 atoms whose images lie 9.5 Å apart. There, at one mean-value k-point, away from Γ, VASP relaxed 41 defect structures with PBEsol, and then, with r²SCAN, the best at each charge that the defect held. A relaxation stops, often at its first step in the second functional, once it is predicted to gain under 4 meV more in the first or 8 meV in the second, and that gain is counted. One that runs out of steps may have up to 50 meV left. The size correction (after Kumagai and Oba) uses a static permittivity of 8.0 to 15.4 by axis.", "Only the nearest neighbours are listed, so longer bonds may be left out.", "The remaining notes are on the crystal's structure and ground state.", "The gap of a halide in r²SCAN is typically 25 to 35% too narrow, by our tests."], "caution": "Some of these results are doubtful; see the notes after them.", "values": {"stable_charges": null, "transition_levels": null, "formation_energy_with_fermi_level_at_valence_band_top_eV": null, "formation_energy_with_fermi_level_in_mid_gap_eV": null}, "structure": {"cell": {"a": 4.124, "b": 14.477, "c": 5.819}, "sites": [["Ba", "4a", 0, 0.148, 0], ["Mg", "4a", 0, 0.4141, 0.0366], ["F", "4a", 0, 0.079, 0.5453], ["F", "4a", 0, 0.3039, 0.2337], ["F", "4a", 0, 0.333, 0.772], ["F", "4a", 0, 0.4753, 0.3462]], "relaxed_in": "r²SCAN", "starting_structure": "a measured one from the Crystallography Open Database"}, "ground_state": {"method": "r²SCAN", "program": "our DFT code", "energy_above_hull_meV_per_atom": 4, "magnetic_order": "none"}, "notes_on_the_results": {"notes": ["The band edges are HSE06's, by our DFT code, 9.3 eV apart. Aligned by the mean electrostatic potential, HSE06's valence-band top lies 1.07 eV below r²SCAN's, and its conduction-band bottom 0.29 eV above r²SCAN's, whose gap is 7.95 eV with the supercell's settings. Unless it is said below, a deep level stays put while those edges move, so its depth changes by that edge's shift.", "The defect's levels aren't settled, since at a charge of +2 the whole cell rearranged. Started from the same rearrangement, the perfect supercell gains nothing that matters in PBEsol, so the rearrangement is the defect's own, and reaches too far for this cell.", "The study goes on without counting those runs of the defect, so none of the numbers below is settled. That leaves no calculated state at a charge of +2, though one there may be stable. It may lie far lower, so any formation energy below may be far too high, and any charge beyond those that were calculated is a guess. As the Fermi level rises through the gap, the defect's charge goes from +1 to −1, then −2. (+1/−1) isn't settled: it comes out 1.04 eV above the valence-band top and 8.28 eV below the conduction-band bottom, but would move towards the trapped hole's level by as much as that one is too deep, divided by its change of charge. The crossing (+1/−2) doesn't depend on that, and lies 1.85 eV above the valence-band top. (−1/−2) lies 3.48 eV above the valence-band top and 5.83 eV below the conduction-band bottom: its hole traps itself on a pair of F that were 3.09 Å apart. That comes from the closed shell's own orbital, counted from the band edge, which avoids the self-interaction that spreads such a carrier. This level moves with that edge, so HSE06's shift is no part of its depth.", "At a charge of −2, its 6 nearest F (at first 1.94 to 2.07 Å away) move by 0.1 to 0.6 Å outwards. At a charge of +1, with one unpaired electron and 96% of the atoms' spin on two F, one F atom nearby moves 2.7 Å, into the empty site, and then has 1 F at 1.69 Å. At a charge of −1 the defect has the trapped hole. It is shared by two F, which close from 3.09 to 1.97 Å and hold 49% and 47% of its orbital.", "Formation energy, not settled: −1.78 eV with the Fermi level in mid-gap (1.98 eV at the valence-band top and −11.09 eV at the conduction-band bottom), under the conditions of growth that favour the defect most, with a chemical potential, counted from the element at 0 K, of −9.39 eV for Mg, in equilibrium with F₂ gas at 1000 K and 1 bar, solid BaF₂ from the Materials Project and solid Ba₂Mg₃F₁₀ from the Materials Project. Under the conditions that favour it least, it costs 9.39 eV more. Where the energy is below zero, the defect would form until it had moved the Fermi level. These energies put the crystal 4 meV per atom above its competing phases of other formulas, which is within the functional's error, so it is taken as level with them, which narrows the chemical potentials' range or fixes them.", "At a charge of −1 the defect can capture an electron from the conduction-band bottom, which frees 5.83 eV. Its luminescence isn't settled, since its levels aren't, so these numbers are only for information. The atoms then move, by 7.9 amu^½ Å in mass-weighted distance, and give 2.80 eV to phonons, so the emission peaks at 3.03 eV. Of that relaxation, 0.72 eV is the correction for the cell's size, mostly for the ions' polarisation beyond it. The motion and its forces are only those within the cell. By the forces that set off that motion, the phonons' mean energy is 51 meV, and so the Huang–Rhys factor is 55. That makes the band 0.89 eV wide at half its height in the cold, and 1.02 eV at 300 K. The two states' parabolas cross 0.82 eV up, which is the classical barrier to capture without light. Any error in HSE06's gap passes into these energies.", "At a charge of +2 and 0 at least one starting structure didn't settle, or rearranged the whole cell, and is left out. At a charge of 0 or above, the vacancy's holes can bond the anions around it in many ways. So further starting structures brought those anions together, or moved one towards the empty site. The most promising new structures, if any, were also relaxed in r²SCAN, and count where it finds them clearly lower. A still lower one isn't ruled out.", "These further numbers aren't settled. A state at a charge of +2 isn't counted, since the whole cell rearranged. If it is counted, then by r²SCAN's own states, at +2, +1, 0, −1 and −2, without the trapped one, (+2/+1) lies 0.24 eV above the valence-band top."]}, "run_times": {"this_property": ["Our DFT code, r²SCAN single point (12 atoms, 48 k-points): 9 s on 4 vCPUs (AMD EPYC).", "Our DFT code, HSE06 single point with band energies (12 atoms, 36 k-points, bands at 3 k-points): 46 s on 16 vCPUs (AMD EPYC).", "Our DFT code, r²SCAN single point with band energies (12 atoms, 135 k-points, bands at 4 k-points): 18 s on 4 vCPUs (AMD EPYC).", "Our DFT code, r²SCAN DFPT Γ-point phonons, permittivity and Born charges with their ground state (12 atoms, 48 k-points, further k-points of its own for the field's response): 18 s on 16 vCPUs (AMD EPYC).", "pydefect, finite-size charge corrections, 41 runs: 1 to 4 s each on 4 vCPUs (AMD EPYC), summing to 1.8 min.", "Its runs, timed or not, include those on the perfect crystal, and any on an element, but not those behind its hull of competing phases."]}}